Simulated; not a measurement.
{"formula": "NiFe2Se4", "space_group": "C2/m", "property": "phonon-limited electrical resistivity", "method": {"name": "An attempt at harmonic phonons and their coupling to each spin's electrons by linear response in PBEsol, without spin–orbit coupling", "program": "dft", "known_error": "It leaves out magnons and disorder of the spins, and in our tests it gave 0.24 to 0.79 times the measured resistivities of seven magnets that are ordered at 300 K, and Fe's current a polarisation of 21%, against 77% measured in a film (arXiv:2412.20531)."}, "notes": ["It's in PBEsol since we don't run r²SCAN's linear response on magnets.", "The remaining notes are on the crystal's structure and ground state.", "A non-collinear magnetic order, of which none was calculated, may be lower.", "Without a U, r²SCAN can turn an insulating sulfide or selenide with moments into a metal, as r²SCAN did GaV₄S₈ in our tests, though most such metals had no gap in HSE06 either.", "r²SCAN can give a metal moments that are too large, or that the real one lacks, and can choose the wrong order."], "caution": "The crystal's structure or ground state is in some doubt; see the notes after the results.", "structure": {"cell": {"a": 12.761, "b": 3.584, "c": 6.346, "beta": 118.26}, "sites": [["Ni", "2a", 0, 0, 0], ["Fe", "4i", 0.2533, 0, 0.297], ["Se", "4i", 0.1098, 0, 0.4426], ["Se", "4i", 0.3659, 0, 0.0215]], "relaxed_in": "r²SCAN", "starting_structure": "a calculated one from the Materials Cloud three-dimensional crystals database, as copied in the data set Massive Atomic Diversity"}, "values": {"resistivity_300K_microohm_cm": null}, "ground_state": {"method": "r²SCAN", "program": "dft", "energy_above_hull_meV_per_atom": 100, "magnetic_order": "antiferromagnetic"}, "notes_on_the_results": {"notes": ["No value is given. PBEsol loses its moments, so the response would be of another state than the ground state's. Either state may be the real one.", "The remaining notes are on the crystal's structure and ground state.", "Another structure of this formula, one from the Materials Project in space group Cm, lies 16 meV per atom below the crystal.", "Against the structure on which the magnetic orders were first compared, the lowest one's relaxation strains the crystal by up to 2.0% and shifts atoms by up to 0.07 Å."]}, "run_times": {"this_property": ["PBEsol single point (14 atoms, 32 k-points, spin-polarised): 17 s on 4 vCPUs (AMD EPYC).", "PBEsol single point, 2 runs (14 atoms, 400 k-points): 25 s (spin-polarised) and 30 s on 16 vCPUs.", "PBEsol relaxation, 2 runs (14 atoms): 12 s (180 k-points, 3 steps) and 31 s (144 k-points, spin-polarised, 11 steps) on 16 vCPUs (AMD EPYC).", "Together these used 27 vCPU-minutes."]}}